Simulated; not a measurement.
{"material": "amorphous Hf₀.₈Si₀.₂O₂ on monolayer WSe₂", "family": "amorphous insulators on monolayer channels", "design": {"channel": "WSe2", "host": "Hf", "guest": "Si", "share": 0.2, "nitrogen": 0}, "what": "one cell of amorphous Hf₀.₈Si₀.₂O₂", "formula": "Hf28O70Si7", "method": "Quenched from the melt with the learned potential PET-MAD, which also gave the vibrations, and relaxed with its cell in r²SCAN (our DFT code). The gap with vibrations is from one snapshot, so its difference from the gap at rest is noisy. A gap is at Γ. It passes over one filled level for every 20 anions, and up to as many empty ones that are spread over fewer than ten atoms. The optical permittivity is from r²SCAN in VASP.", "check_against_measurements": {"summary": "This method failed its check, against 20 barriers for holes by photoemission on MoS₂ and WS₂ of one or more layers. A change of insulator was 1.31 eV off (root mean square), where 0.5 was allowed and predicting no change gives 1.28. The values were 1.0 eV off, and the worst, one each of TiO₂ and ZnO, 2.5 eV. Three changes of channel on silica were 0.95 eV off, against 0.57. Six conduction edges by internal photoemission were from 0.4 eV too low to 1.4 eV too high. These figures are from before hydrogen was tethered to the anions in the melt. The channel's gap, which the barrier for electrons subtracts, is unchecked, as are the density, the permittivity and the bonds.", "properties": {}}, "caveats": ["By our own rule, a cell is partly crystallised if its cations' strongest Bragg peak is over half a perfect crystal's. Glassy ones have 0.15 to 0.4 of it, and some lie between.", "The hybrid's gaps of these glasses can miss those of real films by about 2 eV either way. Silica's is 9.9 eV against a measured 8.9 (Afanas'ev and Stesmans, 2000)."], "quench_ps": 13.8, "partly_crystallised": false, "density_g_cm3": 7.239, "optical_permittivity_zz": 3.433, "gap_ev": {"r2scan": 4.661, "hse06": 5.772, "dielectric_dependent_pbe0": 6.93, "dielectric_dependent_pbe0_with_vibrations": 6.595}, "cations": {"Hf": {"anions_around": 6.286, "median_bond_angstrom": 2.106}, "Si": {"anions_around": 4.143, "median_bond_angstrom": 1.634}}, "largest_force_left_ev_angstrom": 0.047, "structure_from_learned_potential": {"lattice_angstrom": [[11.418, 0.0, 0.0], [0.0, 11.418, 0.0], [0.0, 0.0, 11.418]], "sites_fractional": [["O", 0.9165, 0.7112, 0.8195], ["O", 0.3108, 0.3792, 0.4665], ["O", 0.5703, 0.293, 0.4035], ["O", 0.6112, 0.8054, 0.1878], ["O", 0.2864, 0.5346, 0.6762], ["O", 0.2425, 0.6988, 0.4706], ["Hf", 0.9458, 0.1569, 0.7975], ["Hf", 0.6617, 0.9519, 0.5053], ["Hf", 0.1147, 0.5223, 0.6076], ["Hf", 0.4181, 0.8573, 0.1577], ["Hf", 0.4639, 0.4288, 0.3958], ["Hf", 0.5925, 0.6744, 0.317], ["Hf", 0.1851, 0.8264, 0.588], ["O", 0.0565, 0.5197, 0.7801], ["O", 0.1006, 0.1213, 0.7209], ["O", 0.357, 0.6014, 0.8719], ["Hf", 0.0401, 0.1614, 0.0958], ["O", 0.1466, 0.3526, 0.6208], ["O", 0.0945, 0.0258, 0.2142], ["Hf", 0.2357, 0.1715, 0.8276], ["O", 0.9241, 0.618, 0.3617], ["O", 0.9688, 0.3387, 0.0672], ["Si", 0.824, 0.1781, 0.5153], ["Hf", 0.6976, 0.3423, 0.2792], ["O", 0.4761, 0.2235, 0.6868], ["O", 0.3035, 0.0993, 0.9708], ["O", 0.283, 0.7585, 0.7086], ["O", 0.439, 0.6911, 0.2297], ["O", 0.7954, 0.7419, 0.0691], ["O", 0.5953, 0.4897, 0.2787], ["Si", 0.3393, 0.9719, 0.9176], ["Hf", 0.7484, 0.1218, 0.1063], ["O", 0.3845, 0.0207, 0.2296], ["Hf", 0.6149, 0.5697, 0.6178], ["O", 0.0791, 0.427, 0.2497], ["O", 0.221, 0.8919, 0.9063], ["O", 0.9932, 0.574, 0.1099], ["O", 0.0737, 0.0367, 0.4489], ["Hf", 0.4213, 0.0507, 0.6155], ["O", 0.0309, 0.8346, 0.0353], ["O", 0.3914, 0.3198, 0.2678], ["O", 0.4416, 0.9089, 0.9899], ["O", 0.2871, 0.9581, 0.5291], ["Hf", 0.8126, 0.3452, 0.9625], ["O", 0.8613, 0.0059, 0.7839], ["O", 0.8668, 0.1648, 0.9758], ["O", 0.172, 0.2388, 0.1636], ["Hf", 0.9539, 0.9819, 0.3206], ["O", 0.2381, 0.6167, 0.2732], ["O", 0.2834, 0.1801, 0.627], ["Hf", 0.9516, 0.4211, 0.391], ["O", 0.2694, 0.1533, 0.3837], ["O", 0.2569, 0.8112, 0.1105], ["Si", 0.052, 0.4471, 0.1128], ["O", 0.3305, 0.8363, 0.3295], ["O", 0.1086, 0.5043, 0.4387], ["O", 0.3544, 0.0183, 0.7802], ["O", 0.0828, 0.1665, 0.9245], ["O", 0.8913, 0.1159, 0.2045], ["O", 0.1699, 0.4435, 0.0339], ["Hf", 0.8555, 0.6704, 0.5125], ["O", 0.5151, 0.0623, 0.4554], ["O", 0.674, 0.2629, 0.8761], ["O", 0.9227, 0.4977, 0.5732], ["O", 0.1413, 0.6715, 0.9456], ["O", 0.2794, 0.3428, 0.8187], ["Hf", 0.2242, 0.9842, 0.339], ["Hf", 0.2122, 0.315, 0.3117], ["Hf", 0.939, 0.6891, 0.9943], ["Si", 0.3635, 0.647, 0.7385], ["O", 0.5664, 0.9557, 0.6454], ["O", 0.0615, 0.276, 0.4087], ["Hf", 0.0961, 0.6668, 0.3589], ["Si", 0.7411, 0.8476, 0.143], ["O", 0.6104, 0.8156, 0.422], ["Hf", 0.2062, 0.5137, 0.8851], ["O", 0.8151, 0.0555, 0.439], ["Hf", 0.3397, 0.3514, 0.6412], ["O", 0.771, 0.6459, 0.6719], ["O", 0.9379, 0.1858, 0.5999], ["O", 0.447, 0.6154, 0.4206], ["Hf", 0.9031, 0.8557, 0.7182], ["O", 0.0605, 0.8939, 0.6837], ["O", 0.5023, 0.4328, 0.585], ["Hf", 0.1172, 0.1775, 0.5486], ["O", 0.078, 0.844, 0.3516], ["O", 0.7156, 0.1686, 0.6074], ["O", 0.8256, 0.8792, 0.2553], ["O", 0.8347, 0.518, 0.9296], ["O", 0.0366, 0.6992, 0.558], ["O", 0.7172, 0.9612, 0.0621], ["Si", 0.3372, 0.6903, 0.3467], ["O", 0.8147, 0.2917, 0.4291], ["O", 0.8194, 0.8445, 0.5583], ["O", 0.7168, 0.3045, 0.1057], ["Hf", 0.467, 0.1571, 0.3123], ["Hf", 0.8728, 0.5212, 0.7584], ["Hf", 0.6367, 0.2807, 0.7139], ["O", 0.8917, 0.3299, 0.7978], ["O", 0.6928, 0.6014, 0.4615], ["O", 0.7009, 0.4449, 0.7104], ["O", 0.8388, 0.4329, 0.2641], ["O", 0.4949, 0.6639, 0.6933], ["O", 0.6238, 0.1519, 0.2324], ["Si", 0.1663, 0.8022, 0.0021]]}, "structure_after_r2scan": {"lattice_angstrom": [[11.242, 0.347, -0.304], [0.347, 11.103, -0.088], [-0.304, -0.088, 11.624]], "sites_fractional": [["O", 0.9195, 0.7107, 0.8151], ["O", 0.3201, 0.3798, 0.4742], ["O", 0.5775, 0.2855, 0.4058], ["O", 0.6111, 0.7968, 0.1966], ["O", 0.2961, 0.5206, 0.6777], ["O", 0.2245, 0.6855, 0.4564], ["Hf", 0.9522, 0.1593, 0.8136], ["Hf", 0.6744, 0.9577, 0.5116], ["Hf", 0.1215, 0.5534, 0.6045], ["Hf", 0.4126, 0.8438, 0.1571], ["Hf", 0.4675, 0.4281, 0.405], ["Hf", 0.5995, 0.6613, 0.3221], ["Hf", 0.1543, 0.8433, 0.543], ["O", 0.0686, 0.5194, 0.7702], ["O", 0.105, 0.1444, 0.7361], ["O", 0.3431, 0.6175, 0.8665], ["Hf", 0.0388, 0.1668, 0.1045], ["O", 0.1517, 0.3578, 0.6134], ["O", 0.0967, 0.021, 0.2222], ["Hf", 0.2466, 0.1652, 0.8415], ["O", 0.9127, 0.6182, 0.3681], ["O", 0.9617, 0.3526, 0.0717], ["Si", 0.823, 0.1778, 0.5138], ["Hf", 0.6953, 0.3356, 0.2743], ["O", 0.4827, 0.2095, 0.682], ["O", 0.3246, 0.0786, 0.9765], ["O", 0.2358, 0.734, 0.6761], ["O", 0.438, 0.6835, 0.2409], ["O", 0.7856, 0.749, 0.0573], ["O", 0.5846, 0.4832, 0.2765], ["Si", 0.3508, 0.9477, 0.9144], ["Hf", 0.7428, 0.1271, 0.0951], ["O", 0.3937, 0.0106, 0.2325], ["Hf", 0.6086, 0.5819, 0.6189], ["O", 0.0706, 0.4441, 0.2525], ["O", 0.2235, 0.8823, 0.8963], ["O", 0.0072, 0.603, 0.1285], ["O", 0.0927, 0.026, 0.4522], ["Hf", 0.4252, 0.0326, 0.6192], ["O", 0.0209, 0.8553, 0.0115], ["O", 0.389, 0.326, 0.2752], ["O", 0.4461, 0.8672, 0.9916], ["O", 0.3023, 0.9415, 0.5236], ["Hf", 0.8035, 0.359, 0.9578], ["O", 0.8729, 0.0085, 0.7885], ["O", 0.8669, 0.1722, 0.9774], ["O", 0.1671, 0.244, 0.1818], ["Hf", 0.9538, 0.9803, 0.3178], ["O", 0.2588, 0.5735, 0.2829], ["O", 0.2826, 0.1653, 0.6328], ["Hf", 0.9388, 0.4246, 0.4044], ["O", 0.2904, 0.1606, 0.3841], ["O", 0.2462, 0.8104, 0.1063], ["Si", 0.0497, 0.4582, 0.1137], ["O", 0.3098, 0.8262, 0.3254], ["O", 0.1045, 0.5031, 0.4397], ["O", 0.3684, 0.9996, 0.7835], ["O", 0.0943, 0.1592, 0.9422], ["O", 0.8873, 0.1228, 0.2007], ["O", 0.161, 0.4453, 0.0316], ["Hf", 0.8348, 0.6893, 0.5084], ["O", 0.5178, 0.0537, 0.4545], ["O", 0.6698, 0.2819, 0.8595], ["O", 0.923, 0.5043, 0.5746], ["O", 0.1303, 0.6703, 0.9483], ["O", 0.2881, 0.3359, 0.8266], ["Hf", 0.2397, 0.9987, 0.3388], ["Hf", 0.2104, 0.3346, 0.327], ["Hf", 0.9337, 0.6982, 0.9878], ["Si", 0.3462, 0.6508, 0.7316], ["O", 0.5813, 0.9385, 0.6424], ["O", 0.0608, 0.2744, 0.4096], ["Hf", 0.0845, 0.6382, 0.3192], ["Si", 0.7279, 0.8505, 0.1398], ["O", 0.6724, 0.7947, 0.4299], ["Hf", 0.2085, 0.5104, 0.8857], ["O", 0.8234, 0.0576, 0.4309], ["Hf", 0.3386, 0.3401, 0.6444], ["O", 0.7614, 0.6637, 0.6638], ["O", 0.936, 0.1865, 0.6036], ["O", 0.4571, 0.6235, 0.4353], ["Hf", 0.932, 0.8591, 0.7172], ["O", 0.0753, 0.9237, 0.6703], ["O", 0.5144, 0.4226, 0.5971], ["Hf", 0.1111, 0.1857, 0.5621], ["O", 0.049, 0.8209, 0.3648], ["O", 0.7132, 0.1584, 0.5964], ["O", 0.8253, 0.8868, 0.2417], ["O", 0.8498, 0.5308, 0.9286], ["O", 0.0121, 0.7127, 0.5825], ["O", 0.6856, 0.9676, 0.0638], ["Si", 0.3328, 0.6795, 0.3531], ["O", 0.8091, 0.2972, 0.4353], ["O", 0.8322, 0.8687, 0.5712], ["O", 0.709, 0.3132, 0.096], ["Hf", 0.4713, 0.1569, 0.3134], ["Hf", 0.8782, 0.5299, 0.7518], ["Hf", 0.6349, 0.2906, 0.6959], ["O", 0.8964, 0.3355, 0.8055], ["O", 0.6886, 0.5713, 0.4653], ["O", 0.7083, 0.4577, 0.711], ["O", 0.8329, 0.4282, 0.2656], ["O", 0.4774, 0.6745, 0.6939], ["O", 0.6244, 0.1592, 0.2246], ["Si", 0.159, 0.8069, 0.9918]]}, "run_times": ["r²SCAN and HSE06 on the channel in our DFT code, 2 runs (3 to 12 atoms): 24 to 45 s each on 16 vCPUs (AMD EPYC, Intel Xeon).", "melt, quench and vibrations of the glass with PET-MAD, 6 runs (105 atoms): 2,193 to 2,435 s each on 4 vCPUs (AMD EPYC).", "r²SCAN relaxation of the glass in our DFT code, 6 runs (105 atoms): 224 to 977 s each on 16 vCPUs (AMD EPYC, Intel Xeon).", "levels of the glass in our DFT code, once with HSE06 and twice with dielectric-dependent PBE0, 6 runs (105 atoms): 405 to 776 s each on 16 vCPUs (AMD EPYC, Intel Xeon).", "melt and quench of the film with PET-MAD, 16 runs (132 atoms): 1,550 to 3,351 s each on 4 vCPUs (AMD EPYC).", "relaxation of the sheet on the film with PET-MAD and D3, 16 runs (168 atoms): 387 to 884 s each on 4 vCPUs (AMD EPYC).", "r²SCAN+rVV10 relaxation of the stack in our DFT code, 15 runs (168 atoms): 100 to 203 s each on 16 vCPUs (AMD EPYC, Intel Xeon).", "r²SCAN+rVV10 relaxation of the stack in our DFT code, with no result as it stopped with an error, 2 runs: 233 to 265 s each on 16 vCPUs (AMD EPYC, Intel Xeon)."]}